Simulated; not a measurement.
{"material": "amorphous SiO₂/largely crystalline HfO₂ with an oxide layer of 75% Dy and 25% Ge", "family": "dipole layers between amorphous silica and largely crystalline hafnia", "design": {"dopant": "Ge", "codopant": "Dy", "share": 75}, "added_cations_1e14_per_cm2": {"Dy": 5.44, "Ge": 1.81}, "method": "Learned potentials made this structure. NEP89 quenched the two films, and PET-MAD relaxed them, and then, with every mass set to 25 u, melted the middle of the stack at 5000 K, held it at 3200 K for 4.5 ps, cooled it to 1400 K in 9 ps and then to 100 K, and relaxed it. r²SCAN in our DFT code at 500 eV (PAW, Γ point, dipole correction) then relaxed it for up to 12 steps, towards 0.12 eV/Å. Atoms tagged 0 stayed where the potentials put them, and those tagged 2 moved as one body. The undoped stacks' and crystalline oxides' values were calculated beforehand in our DFT code, with the same PAW files. A threshold shift is the vacuum step of a blank, which is the same stack with a layer of HfO₂, less this stack's. The learned potential is poor for open 4f shells, so it melted Y in place of Dy, and only the DFT relaxation tells the two apart. There Dy is trivalent, with its 4f electrons held in the core, so their levels are left out of the gap.", "check_against_measurements": "This method missed its check: for six elements, differences between mean shifts were 0.32 V off, where 0.25 was allowed and predicting no change gives 0.44. That supports a large change's direction, and not its size. The other quantities are unchecked. Measured with Dy alone, in other stacks: about −0.25 V from a 1 nm cap, of which an unknown share reached the interface (Van Elshocht et al., Journal of Vacuum Science and Technology B 27, 209, 2009). No measured shift was compared for Ge.", "limits": "There is no silicon channel, gate metal or fixed charge, and the layer was put at the interface by hand. The potentials have no explicit long-range electrostatics. PET-MAD's energies favour large dipoles more than r²SCAN's do, so it probably exaggerates differences between layers. The slab's free faces can set its gap. The melt's height is fixed by an assumed volume for each oxide, which the added thickness mostly repeats.", "note": "This is one small glass. Its step scatters from glass to glass by 0.6 to 1.2 V, depending on the layer, so only the mean of many is a prediction. A state's shares are as our DFT code divides it among the atoms, and another division would give other shares.", "caution": "Some of these results are doubtful; see the notes after them.", "zero_of_the_shifts": "The blank only adds HfO₂ to HfO₂, which should shift nothing, yet its vacuum step lies 0.26 ± 0.05 V from that of the stack with no layer, for an unknown cause. So the zero of these shifts is unsure by about that much, and those from the blank were mostly more negative than the measured ones.", "threshold_shift_of_all_cells_V": {"mean": -0.312, "standard_error": 0.073, "cells": 125, "mean_from_the_stack_with_no_layer": -0.043}, "r2SCAN": {"vacuum_step_hafnia_less_silica_eV": -0.543, "slab_gap_eV": 4.071, "highest_filled_state_shares": {"Si": 0.0, "O": 0.95, "Hf": 0.05, "Ge": 0.0, "Dy": 0.0}, "lowest_empty_state_shares": {"Si": 0.03, "O": 0.58, "Hf": 0.22, "Ge": 0.15, "Dy": 0.03}, "threshold_shift_V": -1.309, "largest_force_left_eV_per_angstrom": 0.136, "dopants": {"Dy": {"effective_coordination_number": 5.14, "oxygen_bond_angstrom": 2.266, "share_of_its_oxygens_on_Si": 0.42, "share_of_its_oxygens_on_Hf": 0.61}, "Ge": {"effective_coordination_number": 3.91, "oxygen_bond_angstrom": 1.76, "share_of_its_oxygens_on_Si": 0.38, "share_of_its_oxygens_on_Hf": 0.5}}, "Si_O_Si_bridges": 41, "oxygens_on_one_Si": 13, "O_O_bonds": 0}, "structure_from_the_learned_potentials": {"cell_angstrom": [10.5, 10.5, 29.0], "elements": "Si Si Si O O O O O Si O O O O O O O O O Si O Si O O O Si O O O O O Si O Si O O Si Si O Si Si Si O O O Si O O O Si O O Si O Si Si O O O O O O O O Si O O O Si Si O Si Si Hf O O Hf Hf O Hf O O O O O O Hf O Hf O Hf Hf O O Hf Hf O O O O Hf O O Hf O O O O Hf Hf Hf O Hf O O O O O Hf O O O O O Hf O Hf Hf O Hf O O O Hf O Hf O O O O O Hf O O O O Ge O Dy O Dy O O Dy Dy O O O Dy O O Ge O O O Dy", "tags": "101000110010010110110100101010110101100011110110011011010001100101011000122122212221121222221212122211121121112211112121112121221111222221211121111111111111111111111", "positions_angstrom": [[5.089, 6.538, 10.937], [5.356, 6.507, 5.775], [5.583, 1.494, 9.047], [4.18, 5.397, 5.614], [1.628, 4.806, 5.542], [1.114, 8.47, 7.709], [5.173, 2.362, 10.357], [5.647, 2.914, 12.911], [8.049, 5.33, 5.986], [6.78, 2.412, 8.439], [0.111, 1.68, 12.929], [6.089, 2.103, 5.923], [2.906, 4.525, 7.838], [2.75, 2.18, 13.122], [0.042, 10.028, 5.91], [7.53, 3.565, 11.224], [6.294, 6.266, 11.977], [6.75, 5.894, 5.181], [3.219, 5.525, 9.065], [4.987, 9.962, 11.927], [1.043, 8.726, 6.117], [5.368, 7.749, 9.813], [2.514, 9.02, 5.557], [9.442, 9.755, 8.243], [0.327, 1.343, 9.547], [4.476, 9.098, 7.461], [1.515, 8.038, 10.896], [7.927, 3.803, 6.495], [3.8, 5.387, 14.882], [8.487, 1.21, 6.692], [9.021, 3.71, 10.549], [1.471, 1.759, 10.619], [0.017, 8.71, 8.867], [9.978, 4.285, 11.702], [3.513, 2.834, 5.901], [1.591, 1.441, 12.291], [7.606, 0.082, 15.325], [0.571, 7.324, 5.456], [4.574, 1.642, 6.274], [4.758, 7.742, 8.295], [6.319, 2.483, 11.509], [0.38, 10.008, 10.042], [6.056, 0.023, 9.486], [6.995, 1.026, 11.697], [0.358, 5.767, 5.895], [9.536, 2.262, 9.938], [1.756, 10.307, 12.313], [5.62, 6.753, 7.357], [9.351, 6.058, 8.421], [1.999, 5.544, 10.15], [8.949, 4.838, 9.396], [4.083, 9.208, 5.88], [4.609, 5.29, 9.918], [10.438, 5.114, 13.029], [9.804, 0.37, 7.114], [9.747, 7.373, 9.308], [4.896, 7.964, 5.156], [0.142, 5.61, 7.516], [4.504, 1.344, 7.879], [7.42, 8.964, 11.175], [1.172, 6.095, 12.605], [0.369, 1.413, 7.819], [4.37, 0.25, 5.456], [2.114, 6.598, 11.395], [9.456, 5.36, 5.16], [9.116, 5.902, 13.639], [3.315, 7.041, 8.461], [0.733, 9.264, 11.635], [6.327, 10.099, 11.054], [8.207, 6.273, 7.307], [3.06, 4.377, 6.215], [7.349, 2.369, 6.903], [9.676, 2.912, 17.575], [9.889, 5.168, 23.788], [6.392, 7.975, 23.844], [8.204, 5.53, 19.633], [1.142, 9.126, 23.413], [9.891, 10.418, 23.789], [8.14, 3.875, 23.417], [6.162, 4.223, 15.872], [1.141, 7.656, 22.022], [1.139, 5.132, 21.83], [2.889, 5.168, 23.784], [3.721, 0.083, 15.129], [7.015, 9.741, 14.083], [2.891, 1.292, 22.314], [1.244, 8.565, 19.394], [8.143, 9.125, 23.417], [6.388, 2.725, 23.844], [6.39, 1.289, 22.319], [1.14, 3.876, 23.412], [8.138, 2.404, 22.03], [0.377, 2.277, 15.9], [2.891, 6.542, 22.314], [4.856, 10.328, 19.756], [4.649, 10.381, 21.831], [6.751, 9.311, 19.066], [2.892, 7.978, 23.839], [4.646, 5.132, 21.832], [4.641, 3.876, 23.414], [4.733, 0.912, 18.0], [2.951, 6.296, 20.182], [1.014, 10.43, 19.568], [8.141, 7.655, 22.028], [9.165, 0.575, 15.099], [6.359, 6.207, 20.195], [8.14, 5.129, 21.834], [5.159, 6.005, 16.054], [8.736, 6.285, 15.845], [2.92, 2.155, 18.319], [4.643, 7.656, 22.026], [9.888, 1.29, 22.317], [2.023, 0.308, 17.683], [9.299, 3.918, 19.308], [3.211, 3.664, 19.579], [7.782, 9.608, 16.644], [8.14, 10.38, 21.834], [5.917, 2.648, 17.088], [6.39, 5.166, 23.791], [5.97, 3.86, 18.676], [5.349, 8.222, 16.572], [2.223, 8.398, 16.631], [1.139, 10.381, 21.83], [8.187, 0.429, 19.37], [9.894, 7.977, 23.84], [3.683, 9.705, 16.821], [4.644, 9.126, 23.415], [1.138, 2.405, 22.023], [2.428, 7.278, 18.423], [6.431, 1.092, 20.206], [6.934, 6.528, 14.907], [9.849, 10.188, 18.261], [6.392, 6.539, 22.318], [4.641, 2.406, 22.025], [9.89, 6.541, 22.316], [6.391, 10.416, 23.793], [2.892, 10.418, 23.783], [4.261, 6.056, 17.866], [2.889, 2.728, 23.838], [9.8, 7.85, 15.715], [4.661, 5.104, 19.643], [9.866, 1.084, 20.252], [9.891, 2.727, 23.842], [0.988, 2.691, 18.473], [0.55, 4.114, 14.13], [9.881, 2.268, 14.418], [9.222, 4.586, 16.699], [1.036, 4.654, 19.693], [7.944, 1.844, 17.904], [6.968, 4.584, 13.579], [3.808, 2.913, 16.662], [9.802, 6.394, 20.196], [7.96, 8.052, 12.929], [2.571, 3.602, 14.861], [6.5, 1.26, 15.584], [3.676, 6.812, 11.771], [8.435, 3.143, 14.163], [0.21, 9.654, 16.365], [3.972, 8.874, 18.805], [7.676, 6.851, 17.669], [6.82, 8.424, 17.534], [1.256, 5.824, 17.967], [9.98, 8.816, 12.455], [2.955, 0.874, 20.084], [5.084, 0.688, 13.648]]}, "structure_after_r2SCAN": {"cell_angstrom": [10.5, 10.5, 29.0], "elements": "Si Si Si O O O O O Si O O O O O O O O O Si O Si O O O Si O O O O O Si O Si O O Si Si O Si Si Si O O O Si O O O Si O O Si O Si Si O O O O O O O O Si O O O Si Si O Si Si Hf O O Hf Hf O Hf O O O O O O Hf O Hf O Hf Hf O O Hf Hf O O O O Hf O O Hf O O O O Hf Hf Hf O Hf O O O O O Hf O O O O O Hf O Hf Hf O Hf O O O Hf O Hf O O O O O Hf O O O O Ge O Dy O Dy O O Dy Dy O O O Dy O O Ge O O O Dy", "tags": "101000110010010110110100101010110101100011110110011011010001100101011000122122212221121222221212122211121121112211112121112121221111222221211121111111111111111111111", "positions_angstrom": [[5.108, 6.551, 10.898], [5.356, 6.507, 5.775], [5.607, 1.463, 9.029], [4.18, 5.397, 5.614], [1.628, 4.806, 5.542], [1.114, 8.47, 7.709], [5.155, 2.312, 10.332], [5.585, 3.053, 12.804], [8.049, 5.33, 5.986], [6.78, 2.412, 8.439], [0.214, 1.586, 12.754], [6.089, 2.103, 5.923], [2.906, 4.525, 7.838], [2.897, 2.205, 12.796], [0.042, 10.028, 5.91], [7.526, 3.565, 11.124], [6.306, 6.249, 11.914], [6.75, 5.894, 5.181], [3.232, 5.52, 9.055], [4.97, 9.887, 11.696], [1.043, 8.726, 6.117], [5.412, 7.754, 9.782], [2.514, 9.02, 5.557], [9.442, 9.755, 8.243], [0.32, 1.342, 9.501], [4.476, 9.098, 7.461], [1.495, 8.033, 10.781], [7.927, 3.803, 6.495], [3.899, 5.717, 14.448], [8.487, 1.21, 6.692], [9.04, 3.698, 10.519], [1.53, 1.802, 10.455], [0.017, 8.71, 8.867], [10.029, 4.276, 11.643], [3.513, 2.834, 5.901], [1.688, 1.447, 12.087], [7.314, 0.072, 15.042], [0.571, 7.324, 5.456], [4.574, 1.642, 6.274], [4.758, 7.742, 8.295], [6.305, 2.525, 11.469], [0.393, 10.037, 10.006], [6.197, 0.027, 9.422], [6.915, 1.043, 11.734], [0.358, 5.767, 5.895], [9.533, 2.236, 9.933], [1.957, 10.33, 12.107], [5.62, 6.753, 7.357], [9.351, 6.058, 8.421], [2.002, 5.524, 10.12], [8.962, 4.824, 9.369], [4.083, 9.208, 5.88], [4.623, 5.291, 9.892], [10.515, 5.065, 12.992], [9.804, 0.37, 7.114], [9.734, 7.378, 9.299], [4.896, 7.964, 5.156], [0.142, 5.61, 7.516], [4.504, 1.344, 7.879], [7.551, 9.017, 11.19], [1.222, 6.099, 12.554], [0.369, 1.413, 7.819], [4.37, 0.25, 5.456], [2.122, 6.616, 11.326], [9.456, 5.36, 5.16], [9.219, 5.891, 13.586], [3.315, 7.041, 8.461], [0.841, 9.31, 11.56], [6.395, 10.078, 10.998], [8.207, 6.273, 7.307], [3.06, 4.377, 6.215], [7.349, 2.369, 6.903], [9.463, 2.925, 17.246], [9.652, 5.292, 23.367], [6.156, 8.099, 23.422], [7.972, 5.593, 19.288], [0.906, 9.25, 22.991], [9.654, 10.542, 23.368], [7.903, 3.999, 22.996], [6.021, 4.275, 15.519], [0.904, 7.78, 21.601], [0.903, 5.256, 21.409], [2.653, 5.292, 23.362], [3.475, 0.122, 14.768], [6.684, 9.591, 13.952], [2.654, 1.416, 21.892], [1.019, 8.715, 18.982], [7.906, 9.249, 22.996], [6.151, 2.849, 23.423], [6.153, 1.413, 21.898], [0.904, 4.0, 22.991], [7.902, 2.528, 21.609], [-0.014, 1.914, 15.669], [2.655, 6.666, 21.893], [4.624, 10.45, 19.367], [4.412, 10.505, 21.41], [6.526, 9.342, 18.833], [2.655, 8.102, 23.418], [4.41, 5.256, 21.411], [4.404, 4.0, 22.993], [4.534, 1.022, 17.588], [2.679, 6.392, 19.749], [0.801, 10.58, 19.164], [7.905, 7.779, 21.607], [8.851, 0.412, 14.55], [6.116, 6.333, 19.78], [7.903, 5.253, 21.412], [5.142, 6.14, 15.781], [8.804, 6.427, 15.704], [2.718, 2.277, 17.866], [4.407, 7.78, 21.604], [9.652, 1.414, 21.895], [1.858, 0.413, 17.283], [9.104, 4.005, 18.938], [2.995, 3.783, 19.128], [7.49, 9.837, 16.511], [7.903, 10.504, 21.413], [5.771, 2.72, 16.746], [6.154, 5.29, 23.37], [5.779, 4.011, 18.281], [5.238, 8.275, 16.289], [2.027, 8.504, 16.236], [0.902, 10.505, 21.409], [7.95, 0.487, 18.96], [9.657, 8.101, 23.419], [3.506, 9.772, 16.456], [4.408, 9.25, 22.993], [0.902, 2.529, 21.602], [2.162, 7.402, 18.013], [6.207, 1.211, 19.779], [7.032, 6.585, 14.775], [9.679, 10.365, 17.826], [6.156, 6.663, 21.896], [4.405, 2.53, 21.603], [9.653, 6.665, 21.894], [6.155, 10.54, 23.372], [2.656, 10.542, 23.361], [4.009, 6.156, 17.459], [2.652, 2.852, 23.417], [9.509, 8.163, 15.275], [4.425, 5.228, 19.234], [9.612, 1.206, 19.824], [9.654, 2.851, 23.42], [0.801, 2.797, 18.076], [0.734, 4.08, 14.035], [9.684, 2.013, 14.111], [9.046, 4.539, 16.287], [0.808, 4.776, 19.268], [7.676, 1.952, 17.529], [7.014, 4.662, 13.454], [3.642, 3.05, 16.226], [9.569, 6.49, 19.792], [8.13, 8.167, 13.008], [2.862, 3.845, 14.315], [6.293, 1.33, 15.193], [3.677, 6.866, 11.679], [8.457, 3.108, 13.756], [0.114, 9.921, 15.946], [3.762, 8.97, 18.431], [7.608, 6.968, 17.434], [6.663, 8.493, 17.3], [0.882, 6.032, 17.536], [10.143, 8.941, 12.483], [2.741, 1.013, 19.669], [4.85, 0.724, 13.322]]}, "notes_on_the_results": {"known_limit": "Where our DFT code holds a lanthanide's 4f shell in the core, it uses pslibrary's PAW files with an added f projector. That projector was set by agreement with VASP, so a repeat in VASP isn't wholly independent. "}, "run_times": ["melt and quench of 2 cells with the learned potential PET-MAD, 64 runs (165 atoms): 2,456 to 5,057 s each on 4 vCPUs (AMD EPYC, Intel Xeon).", "r²SCAN relaxation in our DFT code, 128 runs (165 atoms): 150 to 1,393 s each on 16 vCPUs (AMD EPYC, Intel Xeon).", "HSE06 single point in our DFT code, 3 runs (165 atoms): 461 to 1,679 s each on 16 vCPUs (AMD EPYC, Intel Xeon)."]}